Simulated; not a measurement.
{"formula": "Cs2KVBr6", "space_group": "Fm-3m", "property": "band gap", "method": {"name": "HSE06, without phonons or spin–orbit coupling", "program": "dft", "known_error": "In our tests on 44 magnetic insulators of 3d metals, HSE06 missed the measured gap, mostly an edge of absorption, by 0.7 eV on average, and was usually too wide."}, "notes": ["The least direct gap is taken within one spin.", "Excitations within a partly filled d shell can absorb light far below this gap.", "The remaining notes are on the crystal's structure and ground state.", "r²SCAN+U+rVV10 can choose the wrong magnetic order, or give one to a crystal that really has none."], "caution": "The crystal's structure or ground state is in some doubt; see the notes after the results.", "values": {"band_gap_eV": 2.82, "gap_type": "between opposite spins", "valence_top_at": "Γ", "conduction_bottom_at": "Γ", "least_direct_gap_eV": 2.84, "least_direct_gap_at": "Γ", "sizes_of_the_largest_moments_within_atomic_spheres_μB": {"V": 1.83}}, "structure": {"cell": {"a": 11.194}, "sites": [["Cs", "8c", 0.25, 0.25, 0.25], ["K", "4a", 0, 0, 0], ["V", "4b", 0.5, 0.5, 0.5], ["Br", "24e", 0.2729, 0, 0]], "relaxed_in": "r²SCAN+U+rVV10 (U = 1 eV on V)", "starting_structure": "a calculated one from the Open Quantum Materials Database"}, "ground_state": {"method": "r²SCAN+U+rVV10", "program": "dft", "energy_above_hull_meV_per_atom": 20, "band_gap_eV": 1.48, "magnetic_order": "ferromagnetic", "kind_of_order_is_decided_in_this_method": false}, "notes_on_the_results": {"notes": ["The valence top is in the minority spin, and the conduction bottom in the other.", "The remaining notes are on the crystal's structure and ground state.", "The magnetic order is undecided, since the lowest states are too close to rank with confidence. The spins lie 7.9 Å or more apart and hardly couple, so they would be paramagnetic at all but the lowest temperatures.", "The gap depends on the order: in r²SCAN+U+rVV10 and on the same k-points, another state, with opposed spins and no net moment, has a gap that is 0.10 eV wider."]}, "run_times": {"this_property": ["HSE06 single point with band energies (10 atoms, 3×3×3 k-mesh, bands at 3 k-points, spin-polarised): 30 s on 16 vCPUs (Intel Xeon)."]}}